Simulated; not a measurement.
{"material": "amorphous Zr₀.₇La₀.₃O₁.₁₃N₀.₄₈ on monolayer MoS₂", "family": "amorphous insulators on monolayer channels", "design": {"channel": "MoS2", "host": "Zr", "guest": "La", "share": 0.3, "nitrogen": 0.3}, "what": "one periodic stack of amorphous Zr₀.₇La₀.₃O₁.₁₃N₀.₄₈ and monolayer MoS₂, with two interfaces", "formula": "La12Mo12Zr28H8N20O48S24", "method": "A stack is periodic, with one perfect trigonal prismatic sheet of 12 formula units between the two faces of a film of the insulator. The film was melted and quenched alone by the learned potential PET-MAD, with every mass set to 25 u, and four hydrogens on each face, which extra anions balance (two H₂O in an oxide). Restraints kept it within 21 Å, the anions apart, and each hydrogen on an anion near its face. That potential, with D3's dispersion, laid the sheet on the film and set the stack's height. Then r²SCAN+rVV10 relaxed its atoms for up to about eight steps at Γ, and r²SCAN at one other k-point lined up the sheet and the film's middle by the potentials at their atoms. The insulator's edges are medians over 6 cells of the glass alone, which PET-MAD quenched and r²SCAN relaxed. They are from PBE0 with 1/ε∞ of exact exchange, in one snapshot of PET-MAD's zero-point and 300 K vibrations. The sheet is cut from the 2H crystal, as r²SCAN+rVV10 relaxes that. Its edges are the free sheet's in HSE06, each moved as spin–orbit coupling moves r²SCAN's. The code is our DFT code, but for the crystal, the spin–orbit shifts and the glass's ε∞, which are VASP's.", "check_against_measurements": {"summary": "This method failed its check, against 20 barriers for holes by photoemission on MoS₂ and WS₂ of one or more layers. A change of insulator was 1.31 eV off (root mean square), where 0.5 was allowed and predicting no change gives 1.28. The values were 1.0 eV off, and the worst, one each of TiO₂ and ZnO, 2.5 eV. Three changes of channel on silica were 0.95 eV off, against 0.57. Six conduction edges by internal photoemission were from 0.4 eV too low to 1.4 eV too high. These figures are from before hydrogen was tethered to the anions in the melt. The channel's gap, which the barrier for electrons subtracts, is unchecked, as are the density, the permittivity and the bonds.", "properties": {}}, "caveats": ["The barriers rest on the dipoles of the film's faces, which the potential and the assumed amount of hydrogen set, and the standard errors leave that out. The potential feels no long-range field, and nothing keeps a film unpolarised. So a stack's barriers are for the film's middle, between faces whose own can differ by 2 eV. An insulator that is grown on a sheet may meet it quite differently, and its screening of the sheet's gap isn't included.", "A stack has a gap if r²SCAN gives it over 0.3 eV at its one k-point. The others are averaged in, and the mean is unsound if they are the majority.", "By our own rule, a cell is partly crystallised if its cations' strongest Bragg peak is over half a perfect crystal's. Glassy ones have 0.15 to 0.4 of it, and some lie between.", "The hybrid's gaps of these glasses can miss those of real films by about 2 eV either way. Silica's is 9.9 eV against a measured 8.9 (Afanas'ev and Stesmans, 2000).", "The quick quench leaves defects in some films, such as molecules of water, or silicon with under four anions."], "against_photoemission": "This very pair wasn't compared. In the check's ZrO₂ on monolayer MoS₂, the barrier for holes is 1.51 eV below one group's measured value. In the check's ZrO₂ on multilayer MoS₂, the barrier for holes is 0.23 eV above one group's measured value. Those two groups' measurements conflict by about 1.7 eV, once the calculated change with thickness is allowed for. Nitrogen moves the valence edge, and this design may miss by another amount.", "this_stack": {"electron_barrier_ev": 2.68, "hole_barrier_ev": -0.888, "r2scan_gap_at_one_k_point_ev": 0.456}, "mean_of_all_stacks": {"electron_barrier_ev": 2.581, "hole_barrier_ev": -0.789, "percent_with_a_gap": 93.75}, "partly_crystallised": false, "strongest_bragg_peak_of_the_cations": 0.32, "closest_pair_across_without_hydrogen": {"atoms": "S–O", "angstrom": 2.92}, "hydrogens_on_no_anion": 0, "oxygens_with_two_or_more_hydrogens": 0, "quench_ps": 15.0, "structure_from_learned_potential": {"lattice_angstrom": [[11.0, 0.0, 0.0], [-5.5, 9.526, 0.0], [0.0, 0.0, 23.724]], "sites_fractional": [["Mo", 0.158, 0.6669, 0.0732], ["S", 0.8243, 0.3342, 0.0077], ["S", 0.8242, 0.3341, 0.1391], ["Mo", 0.3241, 0.001, 0.0726], ["S", 0.9908, 0.6675, 0.0079], ["S", 0.9889, 0.6652, 0.138], ["Mo", 0.1567, 0.1669, 0.0729], ["S", 0.8246, 0.8338, 0.0083], ["S", 0.8259, 0.8349, 0.14], ["Mo", 0.3236, 0.5019, 0.073], ["S", 0.9902, 0.1668, 0.0079], ["S", 0.9913, 0.1685, 0.1389], ["Mo", 0.4915, 0.8337, 0.0722], ["S", 0.1578, 0.501, 0.0074], ["S", 0.158, 0.5012, 0.1391], ["Mo", 0.4918, 0.3344, 0.0737], ["S", 0.1568, 0.0003, 0.0072], ["S", 0.1592, 0.0043, 0.1379], ["Mo", 0.6577, 0.6686, 0.0742], ["S", 0.3243, 0.3349, 0.0088], ["S", 0.3244, 0.3351, 0.1377], ["Mo", 0.8245, 0.0001, 0.0738], ["S", 0.4909, 0.6662, 0.0076], ["S", 0.489, 0.6673, 0.139], ["Mo", 0.6576, 0.1672, 0.073], ["S", 0.3239, 0.8336, 0.0069], ["S", 0.3272, 0.8352, 0.1369], ["Mo", 0.8236, 0.5, 0.0732], ["S", 0.4911, 0.1682, 0.0072], ["S", 0.4906, 0.1668, 0.1386], ["Mo", 0.9915, 0.8348, 0.0736], ["S", 0.657, 0.5027, 0.0088], ["S", 0.6583, 0.5014, 0.1396], ["Mo", 0.9915, 0.3346, 0.0733], ["S", 0.6594, 0.0009, 0.0074], ["S", 0.6567, 0.0006, 0.1384], ["O", 0.8947, 0.7534, 0.5901], ["O", 0.26, 0.771, 0.692], ["Zr", 0.9119, 0.8701, 0.7783], ["O", 0.1653, 0.4916, 0.6639], ["O", 0.3497, 0.2134, 0.2621], ["O", 0.8293, 0.2118, 0.3755], ["O", 0.3768, 0.2487, 0.5695], ["N", 0.3524, 0.6322, 0.2993], ["Zr", 0.296, 0.988, 0.4065], ["Zr", 0.7876, 0.1623, 0.5903], ["Zr", 0.4206, 0.2904, 0.6561], ["Zr", 0.1421, 0.6437, 0.626], ["N", 0.4036, 0.3952, 0.7275], ["O", 0.665, 0.7189, 0.4099], ["Zr", 0.4206, 0.9461, 0.6244], ["Zr", 0.5879, 0.5769, 0.7243], ["Zr", 0.7052, 0.9424, 0.6881], ["O", 0.2017, 0.8543, 0.5966], ["La", 0.2491, 0.3605, 0.2664], ["O", 0.8838, 0.9119, 0.7003], ["La", 0.2479, 0.2048, 0.7877], ["Zr", 0.5713, 0.6822, 0.3295], ["O", 0.055, 0.0111, 0.5554], ["O", 0.3541, 0.0747, 0.6709], ["O", 0.5653, 0.1001, 0.5763], ["O", 0.5637, 0.981, 0.8834], ["Zr", 0.3425, 0.9388, 0.754], ["Zr", 0.8704, 0.4307, 0.5078], ["O", 0.9681, 0.616, 0.6606], ["O", 0.3665, 0.799, 0.8013], ["La", 0.8524, 0.0908, 0.2951], ["Zr", 0.1775, 0.2231, 0.5604], ["O", 0.0459, 0.5964, 0.3486], ["O", 0.0903, 0.9021, 0.3588], ["N", 0.182, 0.2011, 0.653], ["O", 0.4812, 0.4256, 0.4724], ["N", 0.6246, 0.705, 0.5273], ["N", 0.7236, 0.9454, 0.601], ["N", 0.7604, 0.6652, 0.7816], ["La", 0.434, 0.8732, 0.2709], ["Zr", 0.8956, 0.8611, 0.3967], ["La", 0.0921, 0.9442, 0.6543], ["Zr", 0.7742, 0.5137, 0.6252], ["O", 0.8238, 0.9855, 0.4745], ["O", 0.3672, 0.0092, 0.3239], ["O", 0.5417, 0.7183, 0.6842], ["N", 0.0706, 0.5994, 0.5353], ["La", 0.6275, 0.1998, 0.8713], ["N", 0.3598, 0.1905, 0.4061], ["N", 0.1514, 0.293, 0.4771], ["O", 0.5683, 0.8642, 0.355], ["La", 0.6219, 0.5683, 0.868], ["N", 0.6383, 0.3611, 0.6817], ["N", 0.4727, 0.1343, 0.7857], ["Zr", 0.6806, 0.5874, 0.472], ["Zr", 0.3356, 0.3632, 0.4117], ["O", 0.0025, 0.0553, 0.8235], ["O", 0.7476, 0.4507, 0.8908], ["N", 0.3746, 0.3408, 0.873], ["N", 0.4672, 0.4614, 0.3399], ["O", 0.6467, 0.8321, 0.257], ["N", 0.5335, 0.9835, 0.6997], ["Zr", 0.1903, 0.0195, 0.284], ["Zr", 0.4929, 0.6471, 0.594], ["Zr", 0.213, 0.5619, 0.3626], ["La", 0.5576, 0.857, 0.4512], ["Zr", 0.8677, 0.4105, 0.3748], ["O", 0.0043, 0.2469, 0.5853], ["N", 0.1652, 0.8434, 0.2447], ["O", 0.6399, 0.1196, 0.2684], ["La", 0.5313, 0.2735, 0.3215], ["O", 0.6475, 0.773, 0.8907], ["O", 0.4927, 0.6336, 0.796], ["O", 0.8119, 0.2201, 0.5024], ["O", 0.8073, 0.7546, 0.3218], ["O", 0.9503, 0.0596, 0.38], ["N", 0.0942, 0.3106, 0.7638], ["O", 0.4761, 0.0181, 0.4427], ["La", 0.9359, 0.6655, 0.2803], ["O", 0.8307, 0.3717, 0.5939], ["O", 0.8843, 0.2247, 0.8825], ["O", 0.0116, 0.4256, 0.4423], ["O", 0.7205, 0.4839, 0.5399], ["N", 0.7476, 0.4258, 0.4355], ["Zr", 0.0547, 0.2814, 0.6752], ["Zr", 0.6415, 0.1997, 0.7251], ["N", 0.3283, 0.6147, 0.4367], ["Zr", 0.9459, 0.1918, 0.4419], ["N", 0.8267, 0.1671, 0.683], ["O", 0.0673, 0.1028, 0.2691], ["Zr", 0.8249, 0.8752, 0.5457], ["O", 0.3844, 0.757, 0.5906], ["O", 0.211, 0.9321, 0.4826], ["La", 0.2903, 0.586, 0.7493], ["O", 0.5807, 0.5337, 0.6327], ["O", 0.0071, 0.3378, 0.2692], ["N", 0.8961, 0.7624, 0.4714], ["O", 0.3085, 0.4808, 0.5644], ["O", 0.7744, 0.4384, 0.3061], ["O", 0.1723, 0.3619, 0.3594], ["O", 0.1304, 0.9308, 0.7587], ["O", 0.7442, 0.9541, 0.782], ["Zr", 0.0581, 0.7911, 0.5264], ["Zr", 0.1971, 0.5037, 0.4991], ["Zr", 0.5708, 0.8438, 0.8346], ["Zr", 0.91, 0.1749, 0.8017], ["O", 0.7685, 0.247, 0.7918], ["La", 0.5147, 0.2261, 0.4972], ["H", 0.9766, 0.3671, 0.2364], ["H", 0.1585, 0.8223, 0.203], ["H", 0.6601, 0.162, 0.2314], ["H", 0.6681, 0.8044, 0.2215], ["H", 0.3626, 0.2745, 0.9055], ["H", 0.3183, 0.3854, 0.8879], ["H", 0.9161, 0.1935, 0.9142], ["H", 0.8458, 0.4901, 0.899]]}, "structure_after_r2scan": {"lattice_angstrom": [[11.0, 0.0, 0.0], [-5.5, 9.526, 0.0], [0.0, 0.0, 23.724]], "sites_fractional": [["Mo", 0.1326, 0.6377, 0.0697], ["S", 0.7991, 0.3055, 0.0037], ["S", 0.7979, 0.3031, 0.1354], ["Mo", 0.2991, 0.9716, 0.0689], ["S", 0.9651, 0.6374, 0.0042], ["S", 0.9649, 0.6366, 0.1361], ["Mo", 0.1308, 0.1375, 0.0697], ["S", 0.7998, 0.8036, 0.0043], ["S", 0.7997, 0.8045, 0.1358], ["Mo", 0.2984, 0.4719, 0.0699], ["S", 0.965, 0.1375, 0.0039], ["S", 0.964, 0.1375, 0.1358], ["Mo", 0.4673, 0.8044, 0.0681], ["S", 0.132, 0.4713, 0.0037], ["S", 0.1317, 0.4713, 0.1358], ["Mo", 0.4649, 0.3042, 0.0707], ["S", 0.1312, 0.9712, 0.0034], ["S", 0.134, 0.974, 0.1348], ["Mo", 0.6319, 0.6372, 0.0701], ["S", 0.2979, 0.3044, 0.0051], ["S", 0.2974, 0.3048, 0.1358], ["Mo", 0.7985, 0.9706, 0.0697], ["S", 0.4655, 0.6356, 0.0032], ["S", 0.4654, 0.6385, 0.1356], ["Mo", 0.6322, 0.1368, 0.0689], ["S", 0.2987, 0.804, 0.0029], ["S", 0.303, 0.8058, 0.134], ["Mo", 0.798, 0.4706, 0.07], ["S", 0.4657, 0.1393, 0.0033], ["S", 0.4656, 0.1361, 0.1355], ["Mo", 0.9667, 0.8049, 0.0703], ["S", 0.6305, 0.4699, 0.0049], ["S", 0.6317, 0.4707, 0.1366], ["Mo", 0.9652, 0.3044, 0.0697], ["S", 0.6342, 0.9706, 0.0026], ["S", 0.6313, 0.9708, 0.1347], ["O", 0.9057, 0.767, 0.5898], ["O", 0.27, 0.7873, 0.6917], ["Zr", 0.9224, 0.8773, 0.7803], ["O", 0.1779, 0.5072, 0.6636], ["O", 0.3571, 0.2257, 0.2598], ["O", 0.8399, 0.2208, 0.376], ["O", 0.3861, 0.2584, 0.5711], ["N", 0.3574, 0.6449, 0.3028], ["Zr", 0.2981, 0.9958, 0.405], ["Zr", 0.7981, 0.1746, 0.5929], ["Zr", 0.4295, 0.2977, 0.6574], ["Zr", 0.1479, 0.6563, 0.6278], ["N", 0.418, 0.4105, 0.7289], ["O", 0.6692, 0.725, 0.4128], ["Zr", 0.4282, 0.9569, 0.6243], ["Zr", 0.5995, 0.5911, 0.7268], ["Zr", 0.7108, 0.9493, 0.6906], ["O", 0.2104, 0.866, 0.5961], ["La", 0.2535, 0.3719, 0.2692], ["O", 0.8799, 0.9023, 0.7028], ["La", 0.253, 0.2139, 0.7866], ["Zr", 0.5789, 0.6918, 0.332], ["O", 0.0642, 0.0224, 0.5553], ["O", 0.3601, 0.0838, 0.6725], ["O", 0.5762, 0.1099, 0.5764], ["O", 0.563, 0.9978, 0.8867], ["Zr", 0.3523, 0.9508, 0.7538], ["Zr", 0.8794, 0.4387, 0.511], ["O", 0.9759, 0.6321, 0.6629], ["O", 0.3758, 0.8118, 0.8025], ["La", 0.8549, 0.0863, 0.2982], ["Zr", 0.1884, 0.2342, 0.5622], ["O", 0.0535, 0.6041, 0.3526], ["O", 0.0938, 0.908, 0.357], ["N", 0.1918, 0.2103, 0.6555], ["O", 0.4877, 0.4318, 0.4728], ["N", 0.6341, 0.7154, 0.5296], ["N", 0.7372, 0.959, 0.6033], ["N", 0.7677, 0.6735, 0.7882], ["La", 0.4462, 0.8836, 0.2731], ["Zr", 0.8947, 0.8757, 0.4029], ["La", 0.0971, 0.9534, 0.6552], ["Zr", 0.7835, 0.5269, 0.6266], ["O", 0.8331, 0.987, 0.4712], ["O", 0.3749, 0.0203, 0.3225], ["O", 0.541, 0.7267, 0.6875], ["N", 0.0794, 0.6103, 0.5368], ["La", 0.6356, 0.2194, 0.869], ["N", 0.3656, 0.1998, 0.4039], ["N", 0.1629, 0.3059, 0.4788], ["O", 0.5865, 0.881, 0.3546], ["La", 0.6257, 0.5819, 0.8695], ["N", 0.645, 0.3686, 0.6808], ["N", 0.4843, 0.1476, 0.7847], ["Zr", 0.6862, 0.5945, 0.4751], ["Zr", 0.342, 0.3694, 0.4131], ["O", 0.0073, 0.0685, 0.8206], ["O", 0.7636, 0.4735, 0.8958], ["N", 0.3977, 0.3292, 0.8758], ["N", 0.4744, 0.4705, 0.3402], ["O", 0.6437, 0.8279, 0.2539], ["N", 0.5438, 0.9974, 0.6991], ["Zr", 0.1992, 0.0309, 0.2825], ["Zr", 0.5011, 0.6581, 0.5967], ["Zr", 0.2219, 0.5755, 0.3677], ["La", 0.5641, 0.8685, 0.4539], ["Zr", 0.8728, 0.4165, 0.3783], ["O", 0.015, 0.2595, 0.5878], ["N", 0.168, 0.8542, 0.2419], ["O", 0.6531, 0.1248, 0.2653], ["La", 0.539, 0.2881, 0.322], ["O", 0.6371, 0.7808, 0.899], ["O", 0.5033, 0.6474, 0.8006], ["O", 0.8242, 0.2267, 0.5055], ["O", 0.8118, 0.7806, 0.3239], ["O", 0.974, 0.0797, 0.3815], ["N", 0.1076, 0.3289, 0.7642], ["O", 0.4785, 0.0236, 0.4417], ["La", 0.9477, 0.6889, 0.2922], ["O", 0.8431, 0.3828, 0.5968], ["O", 0.8781, 0.2181, 0.8803], ["O", 0.0204, 0.4357, 0.4447], ["O", 0.7299, 0.4924, 0.5418], ["N", 0.7483, 0.4248, 0.4381], ["Zr", 0.0689, 0.2971, 0.6763], ["Zr", 0.6519, 0.2127, 0.7259], ["N", 0.3396, 0.6322, 0.4405], ["Zr", 0.9588, 0.204, 0.4427], ["N", 0.8427, 0.1755, 0.6903], ["O", 0.074, 0.109, 0.2673], ["Zr", 0.8331, 0.8862, 0.5479], ["O", 0.3942, 0.7689, 0.5898], ["O", 0.2172, 0.9456, 0.4814], ["La", 0.3028, 0.598, 0.7498], ["O", 0.6016, 0.5567, 0.636], ["O", 0.0027, 0.318, 0.257], ["N", 0.9036, 0.7659, 0.471], ["O", 0.3203, 0.4898, 0.5665], ["O", 0.7879, 0.449, 0.307], ["O", 0.1794, 0.3762, 0.361], ["O", 0.1401, 0.9424, 0.7605], ["O", 0.743, 0.9624, 0.7844], ["Zr", 0.0681, 0.8035, 0.5267], ["Zr", 0.2081, 0.5164, 0.5027], ["Zr", 0.5736, 0.8578, 0.8388], ["Zr", 0.9144, 0.1881, 0.7959], ["O", 0.7825, 0.2741, 0.7926], ["La", 0.5219, 0.2307, 0.4969], ["H", 0.9631, 0.3785, 0.2526], ["H", 0.1499, 0.8022, 0.2048], ["H", 0.6935, 0.1891, 0.234], ["H", 0.6729, 0.7986, 0.2208], ["H", 0.3798, 0.2481, 0.902], ["H", 0.3395, 0.3663, 0.8955], ["H", 0.897, 0.1638, 0.9072], ["H", 0.854, 0.5111, 0.8776]]}, "definitions": "The barrier for holes is the channel's valence edge less the insulator's, and that for electrons is the insulator's conduction edge less the channel's. By our own rule, the glass's valence edge passes over one filled level for every 20 anions, which in oxides usually puts it 0.2 to 0.7 eV under the highest, and with nitrogen can put it further. Its conduction edge passes over up to as many empty levels that are spread over fewer than ten atoms.", "run_times": ["r²SCAN and HSE06 on the channel in our DFT code, 2 runs (3 to 12 atoms): 8 to 30 s each on 16 vCPUs (AMD EPYC, Intel Xeon).", "melt, quench and vibrations of the glass with PET-MAD, 6 runs (97 atoms): 1,765 to 2,330 s each on 4 vCPUs (AMD EPYC).", "r²SCAN relaxation of the glass in our DFT code, 6 runs (97 atoms): 179 to 598 s each on 16 vCPUs (AMD EPYC).", "levels of the glass in our DFT code, once with HSE06 and twice with dielectric-dependent PBE0, 6 runs (97 atoms): 242 to 508 s each on 16 vCPUs (AMD EPYC, Intel Xeon).", "melt and quench of the film with PET-MAD, 16 runs (116 atoms): 1,036 to 2,234 s each on 4 vCPUs (AMD EPYC, Intel Xeon).", "relaxation of the sheet on the film with PET-MAD and D3, 16 runs (152 atoms): 264 to 747 s each on 4 vCPUs (AMD EPYC, Intel Xeon).", "r²SCAN+rVV10 relaxation of the stack in our DFT code, 16 runs (152 atoms): 82 to 581 s each on 16 vCPUs (AMD EPYC, Intel Xeon)."]}